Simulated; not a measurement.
{"formula": "NdPt2", "space_group": "Fd-3m", "property": "relaxed structure and ground state", "method": {"name": "revPBE+D3", "program": "our DFT code", "in_general": "The crystal is relaxed with density functional theory in our DFT code, a plane-wave PAW code, using revPBE+D3, with spin. That is revPBE, a GGA functional, with the D3(BJ) correction for dispersion forces. DFT starts from a learned potential's guess (PET-MAD or PET-OMat) where that lies near the starting structure, and from the starting structure too where the guess goes far. A few collinear magnetic orders are tried wherever a moment survives, and the relaxation keeps the starting symmetry unless such an order lowers it. All this is at 0 K, for perfectly ordered crystals, without zero-point energy, spin–orbit coupling or a Hubbard U.", "caveats": ["Holding 4f in the core can leave false steps in formation energy against La and Lu, which keep it in the valence. We haven't measured them in revPBE+D3. A frozen 4f shell overstates the lanthanides' contraction. In our r²SCAN tests against measured cells, insulators' volumes were typically 2% too large with Pr or Nd and 1 to 2% too small with Dy to Tm, against 0.5% too large with Y, La or Lu.", "Our PAW files hold the 4f electrons of Nd in the core, as those of a trivalent ion, so its 4f moments and levels are left out unless a method treats that shell by name."]}, "notes": ["Nd is calculated as trivalent, with its 4f electrons held in the core, so their moment and levels are left out. Its PAW file is pslibrary's, regenerated by Quantum ESPRESSO 7.5's atomic code with an added f projector that was set by agreement with VASP.", "Holding 4f in the core can leave false steps in formation energy against La and Lu, which keep it in the valence. We haven't measured them in revPBE+D3. A frozen 4f shell overstates the lanthanides' contraction. In our r²SCAN tests against measured cells, insulators' volumes were typically 2% too large with Pr or Nd and 1 to 2% too small with Dy to Tm, against 0.5% too large with Y, La or Lu."], "values": {"volume_Å3_per_atom": 18.91, "density_g_per_cm3": 15.65, "formation_energy_eV_per_atom": -0.989, "band_gap_eV": 0.0, "magnetic_order_without_4f_moments": "none"}, "structure": {"origin_choice": 2, "cell": {"a": 7.684}, "sites": [["Nd", "8a", 0.125, 0.125, 0.125], ["Pt", "16d", 0.5, 0.5, 0.5]], "relaxed_in": "revPBE+D3", "starting_structure": "a measured one from the Crystallography Open Database", "before_relaxation": {"space_group": "Fd-3m", "origin_choice": 2, "cell": {"a": 7.694}, "sites": [["Nd", "8a", 0.125, 0.125, 0.125], ["Pt", "16d", 0.5, 0.5, 0.5]]}}, "measured": ["Measured at an unlisted temperature: a = 7.694 Å (Compton and Matthias, Acta Crystallographica 12, 651, 1959; COD 2310887). The relaxed volume is 0.4% smaller."], "notes_on_the_results": {"notes": ["Relaxed NdPt₂: space group Fd-3m, 6 atoms in the primitive cell, 18.91 Å³ per atom, 15.65 g/cm³", "Neighbours: Nd has 12 Pt at 3.19 Å and 4 Nd at 3.33 Å. Pt has 6 Pt at 2.72 Å and 6 Nd at 3.19 Å [icosahedron].", "Formation energy: −0.989 eV per atom, from double hcp Nd (space group P6_3/mmc) and fcc Pt (space group Fm-3m).", "Magnetism: no moments. No lower state came from starting with parallel spins. Nd's 4f moment is left out, since its 4f electrons are held in the core.", "Band gap (revPBE+D3): none, so it is a metal. The density of states at the Fermi level, averaged over about 0.1 eV, is 0.30 per eV per atom."]}, "run_times": {"this_calculation": ["The learned potential PET-OMat, first guess at the structure, which DFT may not use (6 atoms): 8 s on 4 vCPUs (Intel Xeon).", "Our DFT code, revPBE+D3 single point, 5 runs (6 atoms): from 2 s (7×7×7 k-mesh, light settings) to 5 s (7×7×7 k-mesh, spin-polarised, light settings) on 4 vCPUs (AMD EPYC), summing to 18 s.", "Our DFT code, revPBE+D3 relaxation (6 atoms, 7×7×7 k-mesh, 5 steps): 15 s on 4 vCPUs (AMD EPYC).", "Our DFT code, revPBE+D3 single point with band energies (6 atoms, 7×7×7 k-mesh, bands at 72 k-points): 5 s on 4 vCPUs (AMD EPYC).", "s-dftd3, D3 dispersion energies at several volumes (6 atoms): 1 s on 4 vCPUs (Intel Xeon).", "Together these used 3.1 vCPU-minutes."]}}